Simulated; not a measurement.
{"formula": "CaGeO3", "space_group": "Pnma", "property": "doping limits", "method": {"name": "r²SCAN supercells of the charged native defects, at one k-point, corrected for their size, and set against HSE06's band edges", "program": "VASP 6.6.1, with our DFT code for the band edges and the permittivity, and pydefect 0.10.1 for the correction", "known_error": "Where two crystals' limits differed by 0.75 eV or more, the one with the lower value had reached the higher measured carrier density in 26 of 26 p-type pairs, mostly against three oxides, and 36 of 47 n-type ones, and in wide gaps the limits can be too hopeful by 0.7 eV or more."}, "notes": ["The limits are from vacancies of Ca, Ge and O; interstitial Ca, Ge and O; the antisites O on Ca, O on Ge, Ca on O, Ge on O, Ge on Ca and Ca on Ge. Net charges are in brackets, with any spin. With its electrons paired, each is taken at its usual charges, or, if it has none, at growing charges of both signs, up to one that is too great for it, and beyond 4 only as far as its ions' full charges lead. Unpaired electrons are tried where one of those states has a level for them. A listed state needn't be the defect's stable one anywhere in the gap, and at a high charge may include carriers that the host traps beside it. The supercell has 80 atoms, and its images lie 10.5 Å apart. There, at one mean-value k-point, away from Γ, VASP relaxed 89 defect structures with PBEsol, and then, with r²SCAN, each defect's best at each charge that it held. A relaxation stops, often at its first step in the second functional, once it is predicted to gain under 4 meV more in the first or 8 meV in the second, and that gain is counted. One that runs out of steps may have up to 50 meV left. The size correction (after Kumagai and Oba) uses a static permittivity of 17.1 to 19.0 by axis.", "A limit is the Fermi level at which the first of these native defects costs nothing, and says nothing of whether a dopant dissolves or is shallow.", "The remaining notes are on the crystal's structure and ground state.", "A real form can lie above another if it is made at high pressure or temperature. DFT can also misrank two forms, as r²SCAN puts rutile above anatase, and hcp Co above bcc.", "The gap in r²SCAN is typically 20 to 30% too narrow, by our tests."], "caution": "Some of these results are doubtful; see the notes after them.", "structure": {"cell": {"a": 5.285, "b": 7.449, "c": 5.261}, "sites": [["Ca", "4c", 0.035, 0.25, 0.493], ["Ge", "4a", 0, 0, 0], ["O", "4c", 0.4882, 0.25, 0.5676], ["O", "8d", 0.2145, 0.5351, 0.7136]], "relaxed_in": "r²SCAN", "starting_structure": "a calculated one from the Materials Project"}, "values": {"host_band_gap_eV": 3.88, "p_type_limit_above_valence_band_eV": 1.07, "n_type_limit_below_conduction_band_eV": -0.23, "growth_for_these_limits": "the best for each doping"}, "ground_state": {"method": "r²SCAN", "program": "our DFT code", "energy_above_hull_meV_per_atom": 65, "magnetic_order": "none"}, "notes_on_the_results": {"notes": ["Aligned by the mean electrostatic potential, HSE06's valence-band top lies 0.83 eV below r²SCAN's, and its conduction-band bottom 0.21 eV above r²SCAN's, whose gap is 2.85 eV with the supercell's settings. The chemical potentials are bounded by the crystal's competing phases, calculated in our DFT code with r²SCAN at 0 K, and by O₂ at 1000 K and 1 bar, with free energies from CODATA and the NIST-JANAF tables. Any lower form of its own formula is ignored. These energies put the crystal 56 meV per atom above its competing phases of other formulas, so it is taken as level with them, which narrows the chemical potentials' range or fixes them. No growth is in equilibrium with so unstable a crystal. Its own atoms' chemical potentials are on average 0.06 eV higher than those that are used, and one element's may be many times that, which could shift a limit either way.", "p-type limit: 1.07 eV, counted from the valence-band top into the gap. With the Fermi level there, the O vacancy (2+) costs nothing. This is with chemical potentials, counted from the elements at 0 K, of −5.89 eV for Ca, −3.45 eV for Ge and −1.10 eV for O, in equilibrium with O₂ gas at 1000 K and 1 bar, solid CaGe₂O₅ from the Materials Project and solid Ca₂GeO₄ from the Materials Project.", "In that growth, with the Fermi level at the valence-band top, the formation energies, in the order in which the donors would pin it, are −2.15 eV for the O vacancy (2+), −0.85 eV for Ge on Ca (2+), −1.22 eV for Ge on O (6+), −0.32 eV for interstitial Ge (4+), 0.60 eV for Ge on O (5+, spin 1/2), 1.03 eV for Ge on O (4+), 1.39 eV for Ca on O (4+), 2.43 eV for interstitial Ge (3+, spin 1/2), 0.91 eV for the O vacancy (+, spin 1/2), 3.86 eV for Ge on O (3+, spin 1/2), 4.06 eV for Ca on O (3+, spin 1/2), 3.06 eV for interstitial Ca (2+), 1.72 eV for Ge on Ca (+, spin 1/2), 6.05 eV for O on Ge (3+, spin 3/2), 4.66 eV for interstitial Ge (2+), 5.91 eV for Ge on O (2+), 6.24 eV for Ca on O (2+), 6.63 eV for O on Ge (2+, spin 1) and 7.59 eV for O on Ge (+, spin 1/2). Around the O vacancy (2+), its 2 nearest Ge (at first 1.90 Å away) move about 0.2 Å outwards.", "n-type limit: −0.23 eV, counted from the conduction-band bottom into the gap, and so inside the band. Only with the Fermi level there would the Ca vacancy (2−) cost nothing. In a gap this wide, the error in that edge leaves it open whether n-type doping is hindered. This is with chemical potentials, counted from the elements at 0 K, of −4.17 eV for Ca, 0.00 eV for Ge and −2.82 eV for O, in equilibrium with elemental Ge, solid CaGe₂O₅ from the Materials Project and solid Ca₂GeO₄ from the Materials Project.", "In that growth, with the Fermi level at the conduction-band bottom, the formation energies, in the order in which the acceptors would pin it, are 0.46 eV for the Ca vacancy (2−), 1.47 eV for the Ge vacancy (4−), 1.71 eV for Ca on Ge (2−), 3.53 eV for the Ge vacancy (3−, spin 1/2), 7.43 eV for O on Ge (4−), 11.18 eV for O on Ge (5−, spin 1/2), 13.72 eV for O on Ge (6−), 5.16 eV for interstitial O (2−), 7.93 eV for O on Ge (3−, spin 1/2), 6.24 eV for O on Ca (2−), 4.04 eV for the Ca vacancy (−, spin 1/2), 9.44 eV for O on Ge (2−), 5.22 eV for Ca on Ge (−, spin 1/2), 6.05 eV for interstitial O (−, spin 1/2), 6.71 eV for O on Ca (−, spin 1/2), 8.12 eV for Ge on O (−, spin 1/2) and 11.79 eV for O on Ge (−, spin 1/2). Where a defect costs more at a greater charge, by these energies it never takes that charge with the Fermi level in the gap. Around the Ca vacancy (2−), its 8 nearest O (at first 2.32 to 2.60 Å away) move about 0.1 Å outwards.", "HSE06 often falls short in a gap this wide. DD-RSH-CAM, a hybrid whose exact exchange follows the crystal's screening in r²SCAN, puts the band edges 5.2 eV apart, by our DFT code and without spin–orbit coupling. In oxides that is often 0.5 eV or more too wide. With its edges in place of HSE06's, the same defects would give a p-type limit of 2.02 eV and an n-type limit of 0.11 eV. In our tests on four oxides and nitrides, published n-type limits lay within about 0.2 eV of DD-RSH-CAM's, and three p-type ones between the two hybrids'.", "Interstitial Ca (3+), O on Ca (2+), O on Ca (+) and O on Ge (4+) are left out, since each doesn't hold that charge here, and takes electrons from the valence band or from distant atoms. O on Ca (4−), O on Ca (3−), Ca on O (2−), Ca on O (−) and Ge on O (2−) are left out, since each doesn't hold that charge here, and gives electrons to the conduction band or to distant atoms. Whether a defect holds a charge was tested only in PBEsol or r²SCAN, so a state that is left out might be held with the Fermi level between r²SCAN's band edge and HSE06's. The n-type limit lies beyond r²SCAN's own band edge, so such a state could pin the Fermi level sooner. One of the runs for O on Ca (4−) gave no usable energy, so a cheaper form may have been missed. A hole or an electron in a wide orbital that is made of a band's own states is taken to move with that band's edge from r²SCAN to HSE06. The formation energies above include that change, which is 0.83 eV for the Ca vacancy (−, spin 1/2) and 0.83 eV for Ca on Ge (−, spin 1/2).", "The remaining notes are on the crystal's structure and ground state.", "The crystal lies 65 meV per atom above another structure of this formula, one from the Materials Project in space group I4_1/a."]}, "run_times": {"this_property": ["Our DFT code, r²SCAN single point (20 atoms, 54 k-points): 9 s on 4 vCPUs (AMD EPYC).", "Our DFT code, HSE06 single point (20 atoms, 54 k-points): 46 s on 16 vCPUs (AMD EPYC).", "Our DFT code, r²SCAN single point with band energies (20 atoms, 96 k-points, bands at 4 k-points): 15 s on 4 vCPUs (AMD EPYC).", "Our DFT code, r²SCAN DFPT Γ-point phonons, permittivity and Born charges with their ground state (20 atoms, 72 k-points, further k-points of its own for the field's response): 61 s on 16 vCPUs (AMD EPYC).", "pydefect, finite-size charge corrections, 129 runs: 2 to 3 s each on 4 vCPUs, summing to 4.5 min.", "Our DFT code, r²SCAN DFPT permittivity and Born charges with their ground state (20 atoms, 72 k-points, further k-points of its own for the field's response): 26 s on 16 vCPUs (AMD EPYC).", "Our DFT code, RPA@r²SCAN dielectric matrix at one q-point with its ground state (20 atoms, 4 k-points, 864 empty bands, 150 eV screening cutoff): 18 s on 16 vCPUs (AMD EPYC).", "Our DFT code, DD-RSH-CAM single point (20 atoms, 54 k-points): 56 s on 16 vCPUs (AMD EPYC).", "Its runs, timed or not, include those on the perfect crystal, and any on an element, but not those behind its hull of competing phases."]}}